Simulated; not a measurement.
{"formula": "ScV4Ru5", "space_group": "P4/mmm", "property": "electric field gradients and quadrupole couplings", "method": {"name": "r²SCAN", "program": "dft", "known_error": "In our tests on 74 crystals, none a known magnet or with a U, 83 quadrupole couplings lay typically 10% from the measured ones, but small ones can be far off, and in four salts with nearly degenerate d orbitals Fe's Mössbauer splittings were mostly 1.6 to 3 times too large."}, "notes": ["The gradients are for atoms at rest. Vzz is the tensor's principal value of largest size. A coupling is the size of eQVzz/h, for the isotope's tabulated quadrupole moment Q (Stone, IAEA, INDC(NDS)-0833, 2021). A site's number counts its element's sites in the structure's order.", "The gradients are those of the magnetic state, whose order, uneven filling of the orbitals or slight distortion can give a site a gradient or an asymmetry that the structure's symmetry forbids. Where it makes a site's atoms differ, the largest is given. An NQR line leaves out the hyperfine field of that order, which would split it.", "The remaining notes are on the crystal's structure and ground state.", "r²SCAN can give a metal moments that are too large, or that the real one lacks, and can choose the wrong order."], "caution": "Some of these results are doubtful; see the notes after them.", "structure": {"cell": {"a": 3.021, "c": 15.287}, "sites": [["Sc", "1a", 0, 0, 0], ["V", "2g", 0, 0, 0.2058], ["V", "2g", 0, 0, 0.4022], ["Ru", "1d", 0.5, 0.5, 0.5], ["Ru", "2h", 0.5, 0.5, 0.1148], ["Ru", "2h", 0.5, 0.5, 0.3082]], "relaxed_in": "r²SCAN", "starting_structure": "a calculated one from the Alexandria database"}, "values": {"sites": {"Sc": {"Vzz_1e21_V_per_m2": -0.2, "asymmetry": 0.0, "isotope": "45Sc", "quadrupole_coupling_size_MHz": 1.08, "highest_NQR_line_MHz": 0.232}, "V1": {"Vzz_1e21_V_per_m2": -0.54, "asymmetry": 0.0, "Vzz_axis": "along c", "isotope": "51V", "quadrupole_coupling_size_MHz": 0.674, "highest_NQR_line_MHz": 0.144}, "V2": {"Vzz_1e21_V_per_m2": -0.03}, "Ru1": {"Vzz_1e21_V_per_m2": -3.03, "asymmetry": 0.0, "isotope": "101Ru", "quadrupole_coupling_size_MHz": 33.7, "highest_NQR_line_MHz": 10.1}, "Ru2": {"Vzz_1e21_V_per_m2": 4.84, "asymmetry": 0.0, "isotope": "101Ru", "quadrupole_coupling_size_MHz": 53.9, "highest_NQR_line_MHz": 16.2}, "Ru3": {"Vzz_1e21_V_per_m2": -2.37, "asymmetry": 0.0, "isotope": "101Ru", "quadrupole_coupling_size_MHz": 26.4, "highest_NQR_line_MHz": 7.92}}}, "ground_state": {"method": "r²SCAN", "program": "dft", "energy_above_hull_meV_per_atom": 21, "magnetic_order": "antiferromagnetic", "kind_of_order_is_decided_in_this_method": false}, "notes_on_the_results": {"notes": ["At V2, a coarser mesh of k-points changes the gradient by 87%.", "By Löwdin's projections, V1's d orbitals hold 3.79 electrons, and dxy + dx²−y² − (dxz + dyz)/2 − dz² is −0.02, with z along the axis of Vzz; V2's d orbitals hold 3.80 electrons, and dxy + dx²−y² − (dxz + dyz)/2 − dz² is 0.00, with z along the axis of Vzz. These counts move charge from anions to cations, so they compare only between sites with like neighbours, and to about 0.03 electron. A positive imbalance makes Vzz more positive, but uneven p orbitals, which aren't counted, often outweigh it.", "At Sc, Ru1, Ru2 and Ru3, a coarser mesh of k-points may change the gradient by up to a quarter, or by 0.04 × 10²¹ V/m² where it is small.", "At V2 the asymmetry comes out as 0.00, with Vzz along c, and 51V's coupling and highest NQR line as 0.036 and 0.008 MHz. Only Vzz is given as a value, and it shows only that the gradient is near zero, since in a metal so small a one may be mostly the k-mesh's noise.", "The remaining notes are on the crystal's structure and ground state.", "The magnetic order is undecided, since the lowest states are too close to rank with confidence."]}, "run_times": {"this_property": ["r²SCAN single point with electric field gradients, 2 runs (20 atoms, spin-polarised): 1.8 min (324 k-points) and 2.4 min (900 k-points) on 16 vCPUs (AMD EPYC).", "r²SCAN single point (20 atoms, 338 k-points, spin-polarised): 2.1 min on 16 vCPUs (AMD EPYC).", "Together these used 1.7 vCPU-hours."]}}